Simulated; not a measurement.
{"formula": "MoMn5Co6", "space_group": "Immm", "property": "magnetocrystalline anisotropy and orbital moments", "method": {"name": "r²SCAN with spin–orbit coupling, in the projected form, by second variation, summed by tetrahedra, without the spins' canting", "program": "dft", "known_error": "On 20 ferromagnetic metals in our tests, given their measured structures and orders, it had the measured easy direction for 16 and the anisotropy constant within a factor of two for 10, but another order can reverse its sign. r²SCAN has no unique form for spins that can tilt. On 60 random magnets with small cells, in the DFT code but with smearing, older PAW data and coarser k-meshes, the spin–orbit part in its multicollinear form, which we trust less, differed from the projected form's by a median of 21%, and had the other sign for 6."}, "notes": ["These values belong to the calculated collinear order, which may well not be the real one, and another order would have others.", "The anisotropy field is 2K/M, the magnetic hardness is √(K/μ₀M²), and the bound on the energy product is for a coercivity as large as that field.", "The anisotropy is for 0 K, and includes the dipolar energy. We haven't tested the orbital moments against measurements.", "An element's sites are numbered as they come in the structure.", "The remaining notes are on the crystal's structure and ground state.", "r²SCAN puts the magnetic metals Cr, Fe and Co too low in energy beside many of their compounds, so one that has been made can seem unstable, most of all where that element is among its competing phases.", "r²SCAN can give a metal moments that are too large, or that the real one lacks, and can choose the wrong order.", "r²SCAN's large moments on Mn made several metals' volumes over 5% too large in our tests."], "caution": "Some of these results are doubtful; see the notes after them.", "structure": {"cell": {"a": 4.075, "b": 5.784, "c": 12.215}, "sites": [["Mo", "2a", 0, 0, 0], ["Mn", "2d", 0.5, 0, 0.5], ["Mn", "4i", 0, 0, 0.3328], ["Mn", "4j", 0.5, 0, 0.1692], ["Co", "4h", 0, 0.2506, 0.5], ["Co", "8l", 0, 0.2491, 0.1656]], "relaxed_in": "r²SCAN", "starting_structure": "a calculated one from the Alexandria database"}, "values": {"anisotropy_constant_MJ_per_m3": 0.11, "anisotropy_energy_meV_per_magnetic_atom": 0.0089, "easy_axis": "c", "hard_axis": "a", "direction_is_clear_of_the_k_point_error": true, "anisotropy_field_T": 0.15, "magnetic_hardness_parameter": 0.2, "bound_on_the_energy_product_kJ_per_m3": 200, "spin_magnetisation_T": 1.88, "orbital_moments_μB": {"spins along c": {"Mo": 0.008, "Mn1": 0.016, "Mn2": 0.013, "Mn3": 0.013, "Co1": 0.045, "Co2": 0.035}, "spins along b": {"Mo": 0.009, "Mn1": 0.014, "Mn2": 0.014, "Mn3": 0.015, "Co1": 0.041, "Co2": 0.036}}}, "ground_state": {"method": "r²SCAN", "program": "dft", "energy_above_hull_meV_per_atom": 35, "magnetic_order": "ferromagnetic"}, "notes_on_the_results": {"notes": ["Spin–orbit coupling is added to the collinear state by second variation. In r²SCAN the spin moments within atomic spheres are Mo −0.35, Mn1 3.28, Mn2 3.29, Mn3 3.24, Co1 1.39, Co2 1.32 μB. The magnetic atoms are taken to be those of Mn1, Mn2, Mn3, Co1 and Co2.", "The easiest direction is c. Spins along b cost 0.0089 meV per magnetic atom more, and along a, the hardest, 0.0134. The barrier between the first two is K = 0.108 MJ/m³, to within about 0.031 from the k-points and how they are summed.", "In meV per magnetic atom, the energy along b less that along c is made of +0.0036 from spin–orbit coupling in second variation with smearing, +0.0051 from removing the smearing and +0.0002 from the dipolar fields between the atoms (without a sample's shape). Half the change in each element's spin–orbit energy is Mo −0.0035, Mn +0.0116, Co −0.0045. That splits what two elements cause together equally between them, and would add up to the first part if second order were exact. The shares leave out what removing the smearing adds, so they are at best a rough guide to which element causes the anisotropy.", "Orbital moments are means over a site's atoms, projected on orthogonalised (Löwdin) atomic orbitals, in second variation, and positive where parallel to the atom's spin.", "The elements' parts nearly cancel, so second variation may be far off a self-consistent result.", "The dipolar part is summed over the spin density of the run without spin–orbit coupling. It leaves out each atom's field on itself, taking an atom to be all the points that lie nearest to it.", "In its projected form, r²SCAN sees the spin density only along the direction that is being tested, so a tilt of the spins away from that direction has no exchange field. Symmetry lets the spins cant when they lie along some of these directions. The projected form leaves out the energy of that canting, which can exceed the whole anisotropy, and reverse its sign.", "The finest k-mesh has 1,944 points. The directions' energies are summed on it by tetrahedra, which have no smearing but converge more slowly with the k-mesh. The density, the spin and orbital moments and the elements' shares have a Gaussian smearing of 0.1 eV. The PAW data and the cutoff, of 561 eV, are the defaults of the DFT code."]}, "run_times": {"this_property": ["r²SCAN single point (12 atoms, 243 k-points, spin-polarised): 41 s on 4 vCPUs (Intel Xeon).", "NumPy and SciPy, dipolar sum over the spin density: 9 s on 4 vCPUs (Intel Xeon).", "r²SCAN single point with force-theorem magnetic anisotropy, continued from the converged state (12 atoms, 243 k-points, 1,944-point k-mesh for the non-self-consistent bands, spin-polarised): 7.2 min on 4 vCPUs (Intel Xeon).", "Together these used 32 vCPU-minutes."]}}